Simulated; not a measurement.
{"formula": "CoC4N6", "space_group": "Pnnm", "property": "electric field gradients and quadrupole couplings", "method": {"name": "r²SCAN", "program": "dft", "known_error": "In our tests on 74 crystals, none a known magnet or with a U, 83 quadrupole couplings lay typically 10% from the measured ones, but small ones can be far off, and in four salts with nearly degenerate d orbitals Fe's Mössbauer splittings were mostly 1.6 to 3 times too large."}, "notes": ["The gradients are for atoms at rest. Vzz is the tensor's principal value of largest size. A coupling is the size of eQVzz/h, for the isotope's tabulated quadrupole moment Q (Stone, IAEA, INDC(NDS)-0833, 2021). A site's number counts its element's sites in the structure's order.", "The gradients are those of the magnetic state, whose order, uneven filling of the orbitals or slight distortion can give a site a gradient or an asymmetry that the structure's symmetry forbids. Where it makes a site's atoms differ, the largest is given. An NQR line leaves out the hyperfine field of that order, which would split it.", "The remaining notes are on the crystal's structure and ground state.", "r²SCAN can choose the wrong magnetic order, or give one to a crystal that really has none."], "caution": "Some of these results are doubtful; see the notes after them.", "values": {"sites": {"Co": {"Vzz_1e21_V_per_m2": 12.7, "asymmetry": 0.81, "Vzz_axis": "at 70° to its shortest bond (to N)", "isotope": "59Co", "quadrupole_coupling_size_MHz": 129, "highest_NQR_line_MHz": 25.7}, "C": {"Vzz_1e21_V_per_m2": -2.43, "asymmetry": 0.05}, "N1": {"Vzz_1e21_V_per_m2": 7.92, "asymmetry": 0.7, "isotope": "14N", "quadrupole_coupling_size_MHz": 3.92, "highest_NQR_line_MHz": 3.62}, "N2": {"Vzz_1e21_V_per_m2": 3.09, "asymmetry": 0.93, "isotope": "14N", "quadrupole_coupling_size_MHz": 1.53, "highest_NQR_line_MHz": 1.5}}}, "structure": {"cell": {"a": 6.029, "b": 7.057, "c": 7.38}, "sites": [["Co", "2a", 0, 0, 0], ["C", "8h", 0.2516, 0.3392, 0.1529], ["N", "4g", 0.1837, 0.2664, 0], ["N", "8h", 0.1964, 0.8945, 0.205]], "relaxed_in": "r²SCAN", "starting_structure": "a measured one from the Crystallography Open Database"}, "ground_state": {"method": "r²SCAN", "program": "dft", "energy_above_hull_meV_per_atom": 333, "magnetic_order": "ferromagnetic"}, "notes_on_the_results": {"notes": ["By Löwdin's projections, Co's d orbitals hold 7.24 electrons, and dxy + dx²−y² − (dxz + dyz)/2 − dz² is +0.38, with z along the axis of Vzz. These counts move charge from anions to cations, so they compare only between sites with like neighbours, and to about 0.03 electron. A positive imbalance makes Vzz more positive, but uneven p orbitals, which aren't counted, often outweigh it.", "Where the asymmetry is near 1, Vzz's sign and axis say little.", "The remaining notes are on the crystal's structure and ground state.", "Without a U, the gap in r²SCAN of a compound with moments on an open d shell can be several times too narrow."]}, "run_times": {"this_property": ["r²SCAN single point with electric field gradients (22 atoms, 120 k-points, spin-polarised): 23 s on 16 vCPUs (AMD EPYC).", "r²SCAN single point (22 atoms, 120 k-points, spin-polarised): 29 s on 16 vCPUs (AMD EPYC).", "Together these used 14 vCPU-minutes."]}}